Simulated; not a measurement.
{"formula": "Ca2YTe3", "space_group": "Immm", "property": "Bader charges", "method": {"name": "r²SCAN+rVV10, with Bader's analysis of the density", "program": "our DFT code", "known_error": "In our tests on over 100 crystals, our DFT code's and VASP's mean charges of an element differed by 0.01 e in the median, and by about 0.3 e at most, in perchlorates, where our DFT code's match a calculation with all the electrons."}, "notes": ["A Bader charge is not an oxidation state: in a salt it's usually smaller, and in an alloy it also counts how the atoms share the space.", "Our own script averages the atoms' charges, and gives any maximum of the density on a bond between two like atoms of a non-metal or metalloid to those atoms.", "Electrons between the atoms, as in an electride, count as an atom's unless the density has a maximum there.", "The values leave out spin–orbit coupling."], "values": {"mean_charges_e": {"Ca": 1.42, "Y": 1.73, "Te": -1.53}, "mean_basin_volumes_Å3": {"Ca": 14.5, "Y": 17.5, "Te": 45.5}}, "structure": {"cell": {"a": 4.411, "b": 6.241, "c": 13.306}, "sites": [["Ca", "4i", 0, 0, 0.3322], ["Y", "2a", 0, 0, 0], ["Te", "2d", 0.5, 0, 0.5], ["Te", "4j", 0.5, 0, 0.1638]], "relaxed_in": "r²SCAN+rVV10", "starting_structure": "a calculated one from the Alexandria database"}, "ground_state": {"method": "r²SCAN+rVV10", "program": "our DFT code", "energy_above_hull_meV_per_atom": 29, "magnetic_order": "none"}, "run_times": {"this_property": ["Our DFT code, r²SCAN+rVV10 single point with Bader charges (6 atoms, 480 k-points): 27 s on 4 vCPUs (AMD EPYC)."]}}